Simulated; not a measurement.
{"formula": "CuHg2AlTe4", "space_group": "Pmn2_1", "property": "self-trapping of a carrier as a small polaron", "of": {"carrier": "electron"}, "method": {"name": "r²SCAN+rVV10 supercell at one k-point, searched from several distortions in PBEsol, with the carrier's self-interaction avoided by taking its energy from an orbital of the distorted, neutral cell and its forces from a run with a twentieth of it", "program": "VASP 6.6.1, with our DFT code for the permittivities", "known_error": "In 34 cases in oxides and halides, of which only three were free holes, it agreed with measurement on whether a carrier traps itself."}, "notes": ["A starting distortion around a single atom was calculated for Hg, and for no other element.", "Only a few of the crystal's bonds and sites were distorted, so a trap elsewhere isn't ruled out.", "The values leave out spin–orbit coupling.", "The remaining notes are on the crystal's structure and ground state.", "The ground state's two gaps alone don't show whether spin–orbit coupling has inverted the bands.", "r²SCAN+rVV10 puts Cu's and Ag's filled d levels too high, so such a compound's gap is typically 0.6 to 1.1 eV too narrow, and can close.", "With spin–orbit coupling a gap in r²SCAN+rVV10 is usually too narrow, unless the bands are inverted, so it needn't be nearer the real one than the gap without."], "values": {"trapping_energy_eV": 0.0}, "structure": {"cell": {"a": 8.758, "b": 7.67, "c": 7.291}, "sites": [["Cu", "2a", 0, 0.1577, 0], ["Hg", "4b", 0.2475, 0.3282, 0.4918], ["Al", "2a", 0, 0.8324, 0.4999], ["Te", "2a", 0, 0.1446, 0.6475], ["Te", "2a", 0, 0.8524, 0.1398], ["Te", "4b", 0.244, 0.3191, 0.1053]], "relaxed_in": "r²SCAN+rVV10", "starting_structure": "a calculated one from the Alexandria database"}, "ground_state": {"method": "r²SCAN+rVV10", "program": "our DFT code", "energy_above_hull_meV_per_atom": 7, "magnetic_order": "none"}, "notes_on_the_results": {"notes": ["The supercell has 48 atoms, and its images lie 10.6 Å apart. In that cell, at one mean-value k-point, away from Γ, VASP relaxed one starting distortion with PBEsol, in which it never bound the electron, and then that one with r²SCAN+rVV10. In r²SCAN+rVV10, at that k-point, the undistorted cell's lowest empty orbital is 47% on Hg, 44% on Te and 6% on Cu, counting only what lies within spheres about the atoms, which would miss much of it if it is s-like.", "No self-trapped electron was found. From the likeliest starting structure it spread too far to count as localised in both functionals, even when the forces that it exerts on the atoms were artificially increased. So the trapping energy is given as 0. A large polaron, wider than the cell, isn't ruled out."]}, "run_times": {"this_property": ["Our DFT code, r²SCAN single point, 2 runs (16 atoms): 10 s (24 k-points) and 51 s (96 k-points) on 4 vCPUs.", "Our DFT code, r²SCAN single point with band energies (16 atoms, 48 k-points, bands at 74 k-points): 19 s on 16 vCPUs (Intel Xeon 6975P-C).", "Our DFT code, r²SCAN single point with band energies (16 atoms, 48 k-points, bands at 4 k-points): 52 s on 4 vCPUs (Intel Xeon Platinum 8488C).", "Our DFT code, r²SCAN DFPT permittivity and Born charges with their ground state (16 atoms, 3×3×3 k-mesh): 8.8 min on 16 vCPUs (AMD EPYC).", "Our DFT code, r²SCAN DFPT Γ-point phonons with their ground state (16 atoms, 3×3×3 k-mesh): 1.7 h on 16 vCPUs (AMD EPYC).", "pydefect, finite-size charge corrections: 2 s on 4 vCPUs (Intel Xeon)."]}}